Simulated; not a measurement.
{"formula": "YOF", "space_group": "P2_1/c", "property": "point defect", "of": {"defect": "O on F's site"}, "method": {"name": "HSE06 supercell at one k-point, with the atoms held where r²SCAN left them after a search in PBEsol, and corrected for its size", "program": "VASP 6.6.1, with our DFT code for the band gap and the permittivities, and pydefect 0.10.1 for the correction", "known_error": "This sort of defect wasn't checked systematically, but donors' levels deeper than 0.1 eV were 0.3 eV from measured ones on average, and anion vacancies' 0.5 eV."}, "notes": ["Charges from +1 to −1 were calculated, in a supercell of 72 atoms whose images lie 10.2 Å apart. There, at one mean-value k-point, away from Γ, VASP relaxed eight defect structures with PBEsol, and then, with r²SCAN, the best at each charge that the defect held. A relaxation stops, often at its first step in the second functional, once it is predicted to gain under 4 meV more in the first or 8 meV in the second, and that gain is counted. One that runs out of steps may have up to 50 meV left. The size correction (after Kumagai and Oba) uses a static permittivity of 7.5 to 11.3 by axis.", "Only the nearest neighbours are listed, so longer bonds may be left out.", "The remaining notes are on the crystal's structure and ground state.", "The gap in r²SCAN is typically 20 to 30% too narrow, by our tests."], "caution": "Some of these results are doubtful; see the notes after them.", "values": {"host_band_gap_eV": 6.66, "stable_charges": [0, -1], "transition_levels": [{"charges": "0/-1", "above_valence_band_eV": 1.41, "below_conduction_band_eV": 5.25}]}, "structure": {"cell": {"a": 5.607, "b": 5.502, "c": 5.596, "beta": 99.7}, "sites": [["Y", "4e", 0.1953, 0.0245, 0.2863], ["O", "4e", 0.036, 0.7478, 0.51], ["F", "4e", 0.4468, 0.1868, 0.6422]], "relaxed_in": "r²SCAN", "starting_structure": "a calculated one from the Alexandria database"}, "ground_state": {"method": "r²SCAN", "program": "our DFT code", "energy_above_hull_meV_per_atom": 6, "magnetic_order": "none"}, "notes_on_the_results": {"notes": ["VASP then ran HSE06 on two of the defect's structures and on the perfect cell, with the atoms held. Those are the states that were stable in r²SCAN or might become so, and the hybrid hasn't tested any other charge. The valence-band top is the perfect cell's highest level, moved by r²SCAN's step from its k-point to the true top, and the gap of 6.7 eV is HSE06's by our DFT code.", "As the Fermi level rises through the gap, the defect's charge goes from 0 to −1. (0/−1) lies 1.41 eV above the valence-band top and 5.25 eV below the conduction-band bottom. No positive state was found to be stable in the gap.", "Counting from the valence-band top, the study from r²SCAN's energies, in the same gap, has (0/−1) at 1.35 eV.", "At a charge of −1, it has 3 Y at 2.19 to 2.23 Å, 1 O at 2.78 Å and 1 F at 2.81 Å, where F had 3 Y at 2.30 to 2.41 Å, 1 O at 2.72 Å and 1 F at 2.73 Å. At a charge of 0, with one unpaired electron and 88% of the atoms' spin on one O, it has 3 Y at 2.35 to 2.41 Å, 1 O at 2.68 Å and 1 F at 2.78 Å, where F had 3 Y at 2.30 to 2.41 Å, 1 O at 2.72 Å and 1 F at 2.73 Å.", "HSE06 often makes so wide a gap too narrow, by a few tenths of an eV or, in the widest, by over 2 eV, so levels may lie further from one edge or both than is given, and one just inside the true gap may be missed.", "The remaining notes are on the crystal's structure and ground state.", "The crystal lies 6 meV per atom above another structure of this formula, a measured one (COD 2106385) in space group R-3m."]}, "run_times": {"this_property": ["Our DFT code, r²SCAN single point (12 atoms, 60 k-points): 8 s on 4 vCPUs (AMD EPYC).", "Our DFT code, HSE06 single point with band energies (12 atoms, 36 k-points, bands at 5 k-points): 42 s on 16 vCPUs (AMD EPYC).", "Our DFT code, r²SCAN single point with band energies (12 atoms, 126 k-points, bands at 4 k-points): 10 s on 4 vCPUs (AMD EPYC).", "Our DFT code, r²SCAN DFPT Γ-point phonons, permittivity and Born charges with their ground state (12 atoms, 60 k-points, further k-points of its own for the field's response): 19 s on 16 vCPUs (AMD EPYC).", "pydefect, finite-size charge corrections, 9 runs: 2 to 3 s each on 4 vCPUs, summing to 23 s.", "Its runs, timed or not, include those on the perfect crystal, and the semilocal search for the defect's structures."]}}